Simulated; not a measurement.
{"formula": "C11H14N2O5", "space_group": "P2_1", "property": "refractive index and optical absorption", "method": {"name": "r²SCAN+rVV10 by independent particles, moved to HSE06's gap, without excitons, local fields, phonons or spin–orbit coupling", "program": "dft", "known_error": "In our tests on three crystals of molecules or rare-gas atoms the refractive index was 6 to 9% too high, partly because their relaxed cells are denser than the measured ones."}, "notes": ["The onsets rest on HSE06's gap, which is too narrow in such crystals, and leave out excitons, which lower a real edge and so take back much of that error, or reverse it. In our two tests, that gap lay 0.3 and 0.4 eV above the measured edge of absorption.", "Coordinates of k are in the reciprocal axes of the conventional cell.", "The remaining notes are on the crystal's structure and ground state.", "In a crystal of molecules, the gap in r²SCAN+rVV10 was typically 35 to 45% narrower than by G₀W₀ in our tests."], "values": {"refractive_index_at_long_wavelengths": 1.64, "electronic_permittivity": 2.7, "refractive_index_at_589_nm": 1.67, "refractive_index_at_589_nm_by_polarisation": {"at 12° from c": 1.63, "along b": 1.68, "at 13° from a": 1.7}, "birefringence_at_long_wavelengths": 0.065, "birefringence_at_589_nm": 0.074, "abbe_number": 34, "onset_of_direct_absorption_at_1_per_μm_eV": 4.83, "onset_above_band_gap_eV": 0.08, "onset_of_direct_absorption_at_10_per_μm_eV": 4.83, "direct_absorption_at_589_nm_per_μm": 0, "efficiency_of_an_ideal_solar_cell_0.5_μm_thick_by_direct_absorption_percent": 0.0}, "structure": {"cell": {"a": 7.117, "b": 5.249, "c": 15.113, "beta": 90.55}, "sites": [["C", "2a", -0.0046, 0, 0.0929], ["C", "2a", 0.1906, 0.9374, 0.2656], ["C", "2a", 0.2024, 0.9671, 0.1161], ["C", "2a", 0.2138, 0.93, 0.4326], ["C", "2a", 0.2473, 0.6765, 0.2293], ["C", "2a", 0.2472, 0.9702, 0.7094], ["C", "2a", 0.313, 0.989, 0.3466], ["C", "2a", 0.3338, 0.0596, 0.0452], ["C", "2a", 0.361, 0.3349, 0.6212], ["C", "2a", 0.4224, 0.9729, 0.7572], ["C", "2a", 0.4444, 0.6437, 0.2655], ["H", "2a", 0.0384, 0.7027, 0.9081], ["H", "2a", 0.0361, 0.417, 0.9715], ["H", "2a", 0.0416, 0.9593, 0.2794], ["H", "2a", 0.0927, 0.4086, 0.8576], ["H", "2a", 0.1022, 0.0718, 0.4406], ["H", "2a", 0.1023, 0.1631, 0.6105], ["H", "2a", 0.1573, 0.5194, 0.2499], ["H", "2a", 0.1918, 0.5832, 0.4783], ["H", "2a", 0.3124, 0.9458, 0.488], ["H", "2a", 0.3042, 0.9642, -0.0175], ["H", "2a", 0.316, 0.2645, 0.0366], ["H", "2a", 0.3611, 0.1865, 0.348], ["H", "2a", 0.4488, 0.832, 0.8078], ["H", "2a", 0.4787, 0.0198, 0.065], ["O", "2a", 0.1182, 0.8187, 0.7202], ["O", "2a", 0.1345, 0.681, 0.4299], ["O", "2a", 0.2406, 0.7019, 0.1357], ["O", "2a", 0.2471, 0.0993, 0.1954], ["O", "2a", 0.339, 0.4941, 0.5621], ["N", "2a", 0.2286, 0.1601, 0.6445], ["N", "2a", 0.4743, 0.8197, 0.3311]], "relaxed_in": "r²SCAN+rVV10", "starting_structure": "a measured one from the Crystallography Open Database"}, "ground_state": {"method": "r²SCAN+rVV10", "program": "dft", "energy_above_hull_meV_per_atom": 192, "magnetic_order": "none"}, "notes_on_the_results": {"notes": ["Every transition is moved up by 0.90 eV, which makes the least direct gap 4.83 eV, as in HSE06. The band gap in HSE06 is 4.75 eV, and without phonons nothing is absorbed between the two.", "The transition across r²SCAN+rVV10's least direct gap, at the zone-boundary point k = (0, 0.5, 0.5), is allowed: its Kane energy 2|p|²/m is 1.35 eV, as a mean over polarisations. Several states lie at each end, and the Kane energy is summed over those at one end.", "Some polarisation reaches 1 per μm at 4.83 eV, and at 5.36 eV all of them do, a spread of 0.53 eV. The first polarisation lies at 18° from a and the last at 42° from a, 60° apart.", "Up to 12 eV, the mean ε₂, smoothed by 0.1 eV, has peaks of 3.2 at 5.0 eV, 1.6 at 6.1 eV, 2.7 at 7.4 eV and 0.83 at 8.2 eV.", "The remaining notes are on the crystal's structure and ground state.", "Its volume ends 7% smaller than in the measured structure from which it began. The calculation leaves out thermal and zero-point expansion."]}, "run_times": {"this_property": ["HSE06 single point with band energies (64 atoms, 12 k-points, bands at 7 k-points): 1.7 min on 16 vCPUs (Intel Xeon).", "r²SCAN+rVV10 single point with independent-particle optics (64 atoms, 32 k-points, 242 bands, k·p interpolation between the k-points): 66 s on 16 vCPUs (Intel Xeon).", "r²SCAN+rVV10 single point with independent-particle optics (64 atoms, 32 k-points, 1 k-point for the optics, 93 empty bands): 51 s on 16 vCPUs (Intel Xeon).", "Together these used 58 vCPU-minutes."]}}